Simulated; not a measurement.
{"material": "Pt₅Ga₃ on InAlAs₂(001)", "family": "metallic compounds on III–V and II–VI semiconductors", "design": {"semiconductor": "InAlAs2", "face": "(001)", "contact": "Pt5Ga3"}, "name": "Pt₅Ga₃ on InAlAs₂(001)", "semiconductor": "InAlAs2", "semiconductor_face": "(001)", "contact": "Pt5Ga3", "contact_structure": "relaxed from COD 1523253", "contact_space_group": "Cmmm", "spin": "none, so any magnetic order is left out", "terminating_element": null, "segregated_element": null, "method": "Periodic cells of alternating semiconductor and contact, each with two interfaces and its own orientation of the contact, which takes the strain. The learned potential PET-MAD chose each cell's endings and arrangement. Our DFT code then relaxed all but the semiconductor's middle in r²SCAN (PAW, 480 eV). A barrier joins r²SCAN's Fermi level to the bulk's HSE06 band edges through the electrostatic potential in that middle, with spin–orbit coupling in the valence edge. It and the interface energy are means of the cell's two interfaces. The interface energy is against the bulk semiconductor and the strained contact, whose strain energy is the learned potential's, at the chemical potentials given, which are in the middle of any range that is left free, and against the pure element for any added atoms. That with no reservoir has each cell at the potentials that favour it least, of those that the two crystals allow with the difference between the two mixed elements held as given. A relaxation has settled once its forces are under 0.12 eV/Å and the next step promises under 0.03 eV, or once they are under 0.35 eV/Å and two steps have gained under 0.03 eV.", "check_against_measurements": {"summary": "This method failed its comparison with measurements on such contacts. Against 47 published barriers of cleanly laid contacts on III–V crystals, nearly all pure metals and two on an antimony-covered face, it was 0.30 eV off (root mean square), and 0.19 eV too low on average. The difference between two contacts on one crystal was 0.22 eV off, which is worse than the 0.17 eV of predicting none, though the difference between two semiconductors under one metal did beat that. These compounds, the ordered alloys and interface energies are unchecked. So these values are this method's, and aren't known to be a real contact's.", "properties": {}}, "notes": ["arsenic's chemical potential is against its layers as r²SCAN relaxed them, which lie much further apart than in grey arsenic", "every interface is clean and at 0 K; the search lets the outer 3 to 4 Å of each crystal mix, which for a reactive metal can take up most or all of the contact, as that may be only 11 Å thick", "the search is short and can miss the lowest arrangement, and the barriers have no image lowering or band bending", "the k-mesh is shifted to leave out the zone's centre, so states at a band's very edge aren't sampled; a negative barrier means that the Fermi level lies in the band, and its size is rough", "VASP supplied the band edges' small steps from the k-mesh to the true extrema, and the spin–orbit shift", "the two mixed elements' chemical potentials differ as the energies of formation of InAs and AlAs do, or as nearly as the contact allows", "InAlAs₂ is an ordered crystal, which stands for the alloy with equal parts"], "caution": "Some of these results are doubtful; see the notes after them.", "electron_barrier_eV": 0.42, "hole_barrier_eV": 0.94, "hse06_band_gap_eV": 1.36, "interface_energy_J_per_m2": 0.49, "interface_energy_with_no_reservoir_J_per_m2": 0.98, "values_are": "means over the cells", "cells_without_a_result": 0, "barrier_standard_error_eV": 0.12, "barrier_standard_error_is": "from these cells' scatter", "chemical_potentials_against_the_elements_eV": {"In": -0.37, "Al": -0.85, "As": -0.37, "Pt": -0.47, "Ga": -0.78}, "cells": [{"contact_face": "(100)", "contact_strains_percent": [5.0, 3.5], "area_angstrom2": 69.1, "formula": "Al22As32Ga18In17Pt39", "electron_barrier_eV": 0.3, "hole_barrier_eV": 1.06, "interface_energy_J_per_m2": 0.35, "depth_of_the_deepest_atom_whose_bonding_differs_from_the_bulks_angstrom": 4.3, "k_mesh": [4, 4, 1], "largest_force_eV_per_angstrom": 0.088, "relaxation_settled": true, "thickest_mixed_layer_angstrom": 0.9, "contact_atoms": 57, "contact_atoms_over_3.6_angstrom_from_the_semiconductors": 30, "structure_from_the_learned_potential": {"lattice_angstrom": [[8.311, 0.0, 0.0], [0.0, 8.311, 0.0], [4.019, 0.079, 37.991]], "species": ["Ga", "Ga", "Ga", "Ga", "Pt", "Pt", "Ga", "Ga", "Pt", "Pt", "Pt", "Pt", "Pt", "Pt", "Pt", "Al", "Al", "Pt", "Al", "Al", "Al", "In", "As", "As", "As", "As", "In", "In", "In", "In", "As", "As", "As", "As", "Al", "Al", "Al", "Al", "As", "As", "As", "As", "In", "In", "In", "In", "As", "As", "As", "As", "Al", "Al", "Al", "Al", "As", "As", "As", "As", "In", "In", "In", "In", "As", "As", "As", "As", "Al", "Al", "Al", "Al", "As", "As", "As", "As", "In", "In", "In", "In", "As", "As", "As", "As", "Pt", "Al", "Al", "Al", "Al", "Al", "Pt", "Pt", "Pt", "Pt", "Pt", "Pt", "Pt", "Pt", "Ga", "Ga", "Ga", "Pt", "Pt", "Ga", "Ga", "Ga", "Pt", "Pt", "Pt", "Pt", "Pt", "Pt", "Pt", "Pt", "Ga", "Ga", "Pt", "Pt", "Ga", "Ga", "Ga", "Ga", "Pt", "Pt", "Pt", "Pt", "Pt", "Pt", "Pt", "Pt"], "cartesian_positions_angstrom": [[2.156, 5.93, -16.772], [4.28, 0.12, -17.089], [0.125, 0.102, -17.079], [2.192, 2.569, -16.606], [4.37, 4.099, -16.777], [8.37, 4.095, -16.744], [6.365, 5.814, -16.511], [6.388, 2.479, -16.497], [6.372, 8.299, -15.488], [2.173, 0.236, -15.516], [0.223, 6.495, -15.245], [4.135, 6.543, -15.315], [4.328, 1.958, -14.842], [0.116, 2.025, -14.778], [2.236, 4.41, -14.661], [4.647, 4.37, -14.21], [8.128, 4.393, -13.905], [6.357, 5.997, -13.498], [0.108, 8.162, -13.462], [2.253, 2.047, -13.554], [4.275, 8.144, -13.462], [6.365, 2.17, -13.171], [1.596, 4.139, -12.082], [2.178, 8.213, -11.932], [6.315, 8.125, -11.79], [5.468, 4.395, -11.737], [2.062, 2.055, -10.346], [2.206, 6.081, -10.347], [6.242, 2.099, -10.152], [6.304, 6.187, -9.971], [4.093, 2.121, -8.66], [0.052, 2.09, -8.641], [0.173, 6.213, -8.612], [4.119, 6.262, -8.556], [0.009, 0.002, -7.267], [0.038, 4.153, -7.242], [4.115, 8.363, -7.25], [4.151, 4.17, -7.24], [6.224, 0.003, -5.943], [6.249, 4.152, -5.928], [2.06, 0.011, -5.901], [2.093, 4.148, -5.894], [6.233, 6.233, -4.298], [6.233, 2.078, -4.298], [2.078, 6.233, -4.298], [2.078, 2.078, -4.298], [0.0, 6.233, -2.695], [0.0, 2.078, -2.695], [4.156, 6.233, -2.695], [4.156, 2.078, -2.695], [0.0, 0.0, -1.348], [0.0, 4.156, -1.348], [4.156, 8.311, -1.348], [4.156, 4.156, -1.348], [6.233, 0.0, 0.0], [6.233, 4.156, 0.0], [2.078, 0.0, 0.0], [2.078, 4.156, 0.0], [6.233, 6.233, 1.603], [6.233, 2.078, 1.603], [2.078, 6.233, 1.603], [2.078, 2.078, 1.603], [0.0, 6.233, 3.206], [0.0, 2.078, 3.206], [4.156, 6.233, 3.206], [4.156, 2.078, 3.206], [0.0, 0.0, 4.554], [0.0, 4.156, 4.554], [4.156, 8.311, 4.554], [4.156, 4.156, 4.554], [6.234, -0.162, 5.883], [6.232, 4.351, 5.884], [2.077, -0.067, 5.939], [2.077, 4.145, 5.964], [6.232, 2.094, 7.069], [2.075, 2.017, 7.494], [2.073, 6.203, 7.624], [6.228, 6.258, 7.774], [8.075, 2.142, 9.014], [4.387, 2.141, 9.012], [0.046, 6.266, 9.313], [4.1, 6.264, 9.313], [2.072, 1.871, 10.255], [0.196, 0.131, 10.685], [3.953, 0.131, 10.683], [0.064, 4.099, 10.682], [4.088, 4.096, 10.683], [6.231, 2.059, 10.788], [6.229, 0.014, 12.126], [2.075, 4.14, 12.11], [6.231, 4.181, 12.015], [8.231, 6.329, 12.114], [4.23, 6.328, 12.111], [4.17, 2.029, 12.506], [8.289, 2.031, 12.508], [2.073, 8.324, 12.489], [2.074, 6.007, 13.85], [6.231, 5.971, 13.946], [8.243, 8.188, 13.999], [4.166, 4.36, 14.097], [-0.011, 4.363, 14.098], [4.212, 8.187, 13.998], [2.074, 2.425, 14.053], [6.228, 2.539, 14.043], [2.07, -0.064, 15.404], [6.228, -0.173, 15.451], [8.374, 6.228, 16.027], [4.074, 6.228, 16.021], [8.277, 2.026, 15.617], [4.18, 2.023, 15.618], [2.074, 4.109, 16.111], [6.231, 4.103, 16.195], [2.071, 6.76, 17.57], [6.224, 6.539, 17.435], [8.322, 0.136, 17.651], [4.132, 0.129, 17.652], [2.07, 1.812, 17.318], [6.224, 1.739, 17.381], [8.35, 4.224, 17.721], [4.111, 4.229, 17.719], [2.075, 3.697, 19.16], [6.232, 4.658, 19.13], [7.762, 2.209, 19.382], [4.669, 2.213, 19.372], [8.781, 6.308, 19.466], [3.674, 6.296, 19.472], [2.07, 0.745, 19.588], [6.226, -0.411, 19.512]]}, "structure_relaxed_in_r2scan": {"lattice_angstrom": [[8.311, 0.0, 0.0], [0.0, 8.311, 0.0], [4.008, 0.084, 37.989]], "species": ["Ga", "Ga", "Ga", "Ga", "Pt", "Pt", "Ga", "Ga", "Pt", "Pt", "Pt", "Pt", "Pt", "Pt", "Pt", "Al", "Al", "Pt", "Al", "Al", "Al", "In", "As", "As", "As", "As", "In", "In", "In", "In", "As", "As", "As", "As", "Al", "Al", "Al", "Al", "As", "As", "As", "As", "In", "In", "In", "In", "As", "As", "As", "As", "Al", "Al", "Al", "Al", "As", "As", "As", "As", "In", "In", "In", "In", "As", "As", "As", "As", "Al", "Al", "Al", "Al", "As", "As", "As", "As", "In", "In", "In", "In", "As", "As", "As", "As", "Pt", "Al", "Al", "Al", "Al", "Al", "Pt", "Pt", "Pt", "Pt", "Pt", "Pt", "Pt", "Pt", "Ga", "Ga", "Ga", "Pt", "Pt", "Ga", "Ga", "Ga", "Pt", "Pt", "Pt", "Pt", "Pt", "Pt", "Pt", "Pt", "Ga", "Ga", "Pt", "Pt", "Ga", "Ga", "Ga", "Ga", "Pt", "Pt", "Pt", "Pt", "Pt", "Pt", "Pt", "Pt"], "cartesian_positions_angstrom": [[2.157, 5.937, -16.704], [4.27, 0.118, -17.114], [0.136, 0.09, -17.118], [2.194, 2.625, -16.604], [4.373, 4.112, -16.794], [8.364, 4.11, -16.748], [6.362, 5.789, -16.504], [6.378, 2.474, -16.573], [6.374, 8.339, -15.534], [2.169, 0.222, -15.559], [0.171, 6.508, -15.188], [4.189, 6.561, -15.264], [4.33, 1.96, -14.865], [0.093, 2.007, -14.804], [2.244, 4.474, -14.592], [4.66, 4.353, -14.24], [8.14, 4.369, -13.967], [6.344, 5.882, -13.363], [0.098, 8.194, -13.455], [2.236, 2.061, -13.64], [4.253, 8.187, -13.464], [6.358, 2.213, -13.182], [1.54, 4.131, -12.047], [2.164, 8.234, -11.922], [6.308, 8.17, -11.791], [5.311, 4.312, -11.656], [2.059, 2.07, -10.35], [2.243, 6.072, -10.376], [6.246, 2.1, -10.138], [6.357, 6.141, -10.067], [4.094, 2.106, -8.636], [0.055, 2.08, -8.614], [0.188, 6.207, -8.626], [4.171, 6.256, -8.582], [0.007, -0.016, -7.276], [0.036, 4.155, -7.25], [4.123, 8.34, -7.262], [4.159, 4.171, -7.256], [6.226, -0.0, -5.923], [6.25, 4.154, -5.912], [2.064, 0.006, -5.891], [2.096, 4.152, -5.883], [6.233, 6.233, -4.298], [6.233, 2.078, -4.298], [2.078, 6.233, -4.298], [2.078, 2.078, -4.298], [0.0, 6.233, -2.695], [0.0, 2.078, -2.695], [4.156, 6.233, -2.695], [4.156, 2.078, -2.695], [0.0, 0.0, -1.348], [0.0, 4.156, -1.348], [4.156, 8.311, -1.348], [4.156, 4.156, -1.348], [6.233, 0.0, 0.0], [6.233, 4.156, 0.0], [2.078, 0.0, 0.0], [2.078, 4.156, 0.0], [6.233, 6.233, 1.603], [6.233, 2.078, 1.603], [2.078, 6.233, 1.603], [2.078, 2.078, 1.603], [0.0, 6.233, 3.206], [0.0, 2.078, 3.206], [4.156, 6.233, 3.206], [4.156, 2.078, 3.206], [0.0, 0.0, 4.554], [0.0, 4.156, 4.554], [4.156, 8.311, 4.554], [4.156, 4.156, 4.554], [6.233, -0.15, 5.88], [6.233, 4.339, 5.873], [2.078, -0.073, 5.929], [2.078, 4.16, 5.956], [6.231, 2.096, 7.125], [2.075, 2.019, 7.49], [2.076, 6.208, 7.657], [6.231, 6.251, 7.764], [8.09, 2.169, 9.046], [4.374, 2.168, 9.047], [0.029, 6.301, 9.303], [4.122, 6.299, 9.304], [2.076, 1.785, 10.228], [0.141, 0.115, 10.739], [4.008, 0.111, 10.741], [0.041, 4.119, 10.693], [4.114, 4.12, 10.694], [6.231, 2.017, 10.833], [6.23, 0.008, 12.215], [2.077, 4.103, 12.11], [6.234, 4.152, 12.049], [8.263, 6.289, 12.077], [4.195, 6.287, 12.085], [4.168, 2.045, 12.502], [8.295, 2.046, 12.501], [2.073, 8.307, 12.482], [2.077, 5.988, 13.853], [6.233, 6.006, 13.938], [8.284, 8.169, 13.996], [4.185, 4.365, 14.125], [-0.023, 4.373, 14.123], [4.174, 8.174, 13.996], [2.075, 2.408, 14.058], [6.229, 2.526, 14.094], [2.072, -0.064, 15.408], [6.229, -0.095, 15.37], [8.395, 6.242, 16.038], [4.054, 6.247, 16.022], [8.298, 2.014, 15.616], [4.156, 2.012, 15.632], [2.075, 4.066, 16.099], [6.236, 4.142, 16.209], [2.072, 6.796, 17.573], [6.223, 6.592, 17.385], [8.284, 0.15, 17.657], [4.157, 0.137, 17.67], [2.065, 1.802, 17.33], [6.219, 1.763, 17.361], [8.337, 4.241, 17.724], [4.13, 4.249, 17.71], [2.086, 3.714, 19.111], [6.23, 4.732, 19.139], [7.725, 2.24, 19.368], [4.69, 2.245, 19.37], [8.798, 6.325, 19.458], [3.648, 6.303, 19.472], [2.058, 0.712, 19.588], [6.222, -0.46, 19.536]]}}, {"contact_face": "(110)", "contact_strains_percent": [1.6, -6.1], "area_angstrom2": 103.6, "formula": "Al24As42Ga34In24Pt56", "electron_barrier_eV": 0.54, "hole_barrier_eV": 0.82, "interface_energy_J_per_m2": 0.62, "k_mesh": [4, 2, 1], "largest_force_eV_per_angstrom": 0.05, "relaxation_settled": true, "thickest_mixed_layer_angstrom": 1.9, "contact_atoms": 90, "contact_atoms_over_3.6_angstrom_from_the_semiconductors": 49, "structure_from_the_learned_potential": {"lattice_angstrom": [[4.156, 8.311, 0.0], [-8.311, 8.311, 0.0], [0.528, 0.143, 35.53]], "species": ["Ga", "Ga", "Ga", "Ga", "Ga", "Pt", "Pt", "Ga", "Ga", "Ga", "Pt", "Pt", "Pt", "Ga", "Pt", "Pt", "Pt", "Pt", "Ga", "Ga", "Ga", "Ga", "Pt", "Pt", "Pt", "Ga", "Ga", "Pt", "Pt", "In", "In", "Pt", "In", "In", "In", "In", "Pt", "As", "As", "As", "As", "As", "As", "Al", "Al", "Al", "Al", "Al", "Al", "As", "As", "As", "As", "As", "As", "In", "In", "In", "In", "In", "In", "As", "As", "As", "As", "As", "As", "Al", "Al", "Al", "Al", "Al", "Al", "As", "As", "As", "As", "As", "As", "In", "In", "In", "In", "In", "In", "As", "As", "As", "As", "As", "As", "Al", "Al", "Al", "Al", "Al", "Al", "As", "As", "As", "As", "As", "As", "In", "In", "In", "In", "In", "In", "As", "As", "As", "As", "As", "Pt", "Pt", "As", "Al", "Al", "Al", "Al", "Al", "Pt", "Pt", "Ga", "Ga", "Pt", "Ga", "Ga", "Al", "Pt", "Pt", "Pt", "Pt", "Pt", "Pt", "Pt", "Pt", "Pt", "Pt", "Ga", "Ga", "Ga", "Ga", "Ga", "Pt", "Pt", "Pt", "Pt", "Pt", "Pt", "Pt", "Pt", "Pt", "Pt", "Ga", "Ga", "Ga", "Ga", "Ga", "Pt", "Pt", "Pt", "Pt", "Pt", "Ga", "Ga", "Ga", "Ga", "Ga", "Pt", "Pt", "Pt", "Pt", "Pt", "Pt", "Pt", "Pt", "Pt", "Pt"], "cartesian_positions_angstrom": [[-4.918, 5.281, -15.456], [-1.829, 7.028, -15.53], [0.693, 1.93, -15.512], [2.176, 8.354, -15.059], [-4.269, 11.858, -15.03], [-3.109, 9.57, -14.842], [-0.567, 4.093, -14.845], [-5.297, 8.221, -14.591], [-0.696, 10.38, -14.407], [1.499, 5.272, -14.092], [-3.213, 3.846, -14.228], [-7.674, 8.076, -14.12], [-0.033, 7.88, -13.952], [-3.575, 14.093, -13.296], [-3.262, 7.2, -13.335], [0.941, 2.344, -13.053], [2.46, 7.158, -12.734], [-5.234, 12.414, -12.486], [-1.198, 5.832, -12.952], [-1.463, 2.897, -12.626], [-4.01, 10.278, -12.591], [-4.504, 5.263, -12.597], [-1.662, 9.388, -12.278], [-2.385, 12.4, -11.942], [-5.786, 8.496, -11.959], [-0.054, 0.445, -11.672], [0.736, 8.645, -11.647], [0.22, 11.348, -11.601], [0.311, 4.506, -11.486], [2.424, 5.881, -10.41], [-3.339, 7.879, -10.704], [-1.794, 1.781, -10.348], [-2.194, 14.647, -10.368], [-6.151, 10.673, -10.346], [-2.287, 4.603, -10.176], [-1.951, 10.749, -9.866], [-0.728, 8.216, -9.589], [-0.113, 5.852, -9.248], [0.452, 10.496, -8.624], [0.066, 1.981, -8.712], [-4.124, 14.52, -8.546], [-4.208, 6.23, -8.672], [-4.173, 10.479, -8.527], [0.031, 12.532, -7.207], [-4.157, 8.323, -7.262], [-4.167, 12.495, -7.165], [0.009, 0.0, -7.271], [-0.008, 4.09, -7.382], [0.004, 8.433, -7.259], [-2.053, 12.467, -5.892], [-6.232, 8.304, -5.907], [-6.291, 12.483, -5.923], [2.071, 8.286, -5.934], [-2.026, 4.173, -5.924], [-2.066, 8.309, -5.926], [-2.078, 10.389, -4.298], [-6.233, 6.233, -4.298], [-6.233, 10.389, -4.298], [2.078, 6.233, -4.298], [2.078, 10.389, -4.298], [-2.078, 6.233, -4.298], [0.0, 10.389, -2.695], [-4.156, 6.233, -2.695], [-4.156, 10.389, -2.695], [-4.156, 14.545, -2.695], [0.0, 2.078, -2.695], [0.0, 6.233, -2.695], [0.0, 12.467, -1.348], [-4.156, 8.311, -1.348], [-4.156, 12.467, -1.348], [0.0, 0.0, -1.348], [0.0, 4.156, -1.348], [0.0, 8.311, -1.348], [-2.078, 12.467, 0.0], [-6.233, 8.311, 0.0], [-6.233, 12.467, 0.0], [2.078, 8.311, 0.0], [-2.078, 4.156, 0.0], [-2.078, 8.311, 0.0], [-2.078, 10.389, 1.603], [-6.233, 6.233, 1.603], [-6.233, 10.389, 1.603], [2.078, 6.233, 1.603], [2.078, 10.389, 1.603], [-2.078, 6.233, 1.603], [0.0, 10.389, 3.206], [-4.156, 6.233, 3.206], [-4.156, 10.389, 3.206], [-4.156, 14.545, 3.206], [0.0, 2.078, 3.206], [0.0, 6.233, 3.206], [0.0, 12.467, 4.554], [-4.156, 8.311, 4.554], [-4.156, 12.467, 4.554], [0.0, 0.0, 4.554], [0.0, 4.156, 4.554], [0.0, 8.311, 4.554], [-2.068, 12.481, 5.902], [-6.218, 8.328, 5.85], [-6.243, 12.487, 5.916], [2.076, 8.344, 5.909], [-2.088, 4.227, 5.955], [-2.09, 8.28, 5.899], [-2.066, 14.584, 7.471], [1.9, 6.268, 7.528], [-1.946, 2.136, 7.528], [-2.04, 10.394, 7.468], [-6.004, 10.387, 7.472], [-2.175, 6.302, 7.672], [0.073, 10.016, 8.976], [-4.217, 14.498, 8.965], [0.232, 1.933, 9.023], [-0.163, 5.878, 9.357], [-4.366, 6.482, 9.383], [-3.904, 12.228, 9.796], [0.024, 12.324, 9.75], [-4.005, 9.838, 9.134], [0.598, 8.084, 10.398], [-4.26, 16.5, 10.294], [-1.905, 12.232, 11.165], [-5.226, 10.631, 11.182], [-2.992, 5.458, 11.316], [0.646, 2.096, 11.444], [-0.971, 6.77, 11.716], [0.969, 10.931, 11.781], [-4.431, 13.712, 11.776], [2.323, 8.852, 11.854], [-2.159, 8.936, 12.198], [-5.318, 7.423, 11.814], [0.2, 4.42, 11.772], [-3.51, 16.038, 12.614], [1.66, 6.26, 12.577], [-1.202, 11.019, 13.178], [-1.887, 4.344, 13.219], [-4.445, 9.427, 13.168], [-2.169, 13.722, 13.139], [-3.331, 6.876, 13.357], [-5.948, 11.942, 13.157], [0.132, 8.604, 13.555], [-0.704, 1.954, 13.812], [-6.673, 9.773, 14.464], [-3.496, 11.622, 14.127], [-0.576, 6.316, 14.376], [-4.256, 4.772, 14.466], [2.465, 8.031, 14.45], [-4.657, 14.062, 14.493], [-5.458, 7.526, 15.056], [0.316, 4.054, 15.179], [0.99, 10.834, 15.057], [-2.181, 9.02, 15.065], [-1.604, 11.556, 16.036], [-3.813, 16.393, 15.996], [-2.195, 4.868, 16.048], [-4.504, 10.106, 16.024], [1.404, 6.334, 16.165], [0.071, 8.838, 16.143], [-2.687, 13.956, 15.971], [-0.999, 2.207, 16.341], [-3.27, 7.145, 16.173], [-5.64, 12.38, 16.05], [-1.04, 7.017, 17.338], [-3.701, 12.419, 17.644], [2.177, 8.532, 17.432], [-4.749, 5.465, 17.363], [-6.997, 10.585, 17.279], [-2.383, 9.67, 17.732], [-4.92, 14.583, 18.025], [0.686, 11.405, 17.659], [-5.733, 7.97, 17.598], [0.172, 4.625, 17.816], [-0.042, 9.246, 18.87], [-2.648, 14.181, 19.698], [-1.274, 2.327, 19.034], [-3.492, 7.495, 18.832], [-5.913, 12.457, 19.233], [-1.425, 11.678, 19.133], [-3.724, 16.635, 18.788], [-2.122, 4.951, 18.859], [-4.722, 9.975, 18.89], [1.149, 6.627, 19.281]]}, "structure_relaxed_in_r2scan": {"lattice_angstrom": [[4.156, 8.311, 0.0], [-8.311, 8.311, 0.0], [0.515, 0.131, 35.528]], "species": ["Ga", "Ga", "Ga", "Ga", "Ga", "Pt", "Pt", "Ga", "Ga", "Ga", "Pt", "Pt", "Pt", "Ga", "Pt", "Pt", "Pt", "Pt", "Ga", "Ga", "Ga", "Ga", "Pt", "Pt", "Pt", "Ga", "Ga", "Pt", "Pt", "In", "In", "Pt", "In", "In", "In", "In", "Pt", "As", "As", "As", "As", "As", "As", "Al", "Al", "Al", "Al", "Al", "Al", "As", "As", "As", "As", "As", "As", "In", "In", "In", "In", "In", "In", "As", "As", "As", "As", "As", "As", "Al", "Al", "Al", "Al", "Al", "Al", "As", "As", "As", "As", "As", "As", "In", "In", "In", "In", "In", "In", "As", "As", "As", "As", "As", "As", "Al", "Al", "Al", "Al", "Al", "Al", "As", "As", "As", "As", "As", "As", "In", "In", "In", "In", "In", "In", "As", "As", "As", "As", "As", "Pt", "Pt", "As", "Al", "Al", "Al", "Al", "Al", "Pt", "Pt", "Ga", "Ga", "Pt", "Ga", "Ga", "Al", "Pt", "Pt", "Pt", "Pt", "Pt", "Pt", "Pt", "Pt", "Pt", "Pt", "Ga", "Ga", "Ga", "Ga", "Ga", "Pt", "Pt", "Pt", "Pt", "Pt", "Pt", "Pt", "Pt", "Pt", "Pt", "Ga", "Ga", "Ga", "Ga", "Ga", "Pt", "Pt", "Pt", "Pt", "Pt", "Ga", "Ga", "Ga", "Ga", "Ga", "Pt", "Pt", "Pt", "Pt", "Pt", "Pt", "Pt", "Pt", "Pt", "Pt"], "cartesian_positions_angstrom": [[-4.932, 5.259, -15.509], [-1.868, 7.18, -15.508], [0.683, 1.92, -15.502], [2.207, 8.348, -15.086], [-4.283, 11.843, -15.038], [-3.12, 9.559, -14.922], [-0.564, 4.036, -14.673], [-5.361, 8.256, -14.612], [-0.755, 10.412, -14.467], [1.509, 5.338, -14.129], [-3.253, 3.828, -14.335], [-7.739, 8.053, -14.142], [0.003, 7.937, -13.983], [-3.595, 14.057, -13.334], [-3.372, 7.318, -13.245], [0.947, 2.293, -13.013], [2.442, 7.16, -12.704], [-5.227, 12.357, -12.5], [-1.355, 5.961, -13.029], [-1.457, 2.941, -12.544], [-4.012, 10.236, -12.642], [-4.496, 5.27, -12.663], [-1.651, 9.43, -12.319], [-2.375, 12.418, -11.926], [-5.796, 8.481, -11.969], [-0.067, 0.412, -11.661], [0.735, 8.682, -11.667], [0.251, 11.346, -11.716], [0.293, 4.722, -11.752], [2.444, 5.828, -10.418], [-3.299, 7.924, -10.633], [-1.812, 1.769, -10.287], [-2.199, 14.655, -10.366], [-6.114, 10.64, -10.365], [-2.352, 4.551, -10.17], [-1.875, 10.733, -9.876], [-0.656, 8.185, -9.528], [-0.158, 5.79, -9.345], [0.46, 10.43, -8.529], [0.091, 1.99, -8.721], [-4.141, 14.494, -8.53], [-4.248, 6.228, -8.644], [-4.134, 10.44, -8.533], [0.025, 12.51, -7.206], [-4.146, 8.307, -7.243], [-4.165, 12.462, -7.168], [0.02, 0.001, -7.283], [-0.013, 4.078, -7.413], [0.022, 8.412, -7.2], [-2.058, 12.463, -5.882], [-6.229, 8.304, -5.898], [-6.299, 12.478, -5.927], [2.104, 8.285, -5.908], [-2.024, 4.174, -5.926], [-2.066, 8.306, -5.895], [-2.078, 10.389, -4.298], [-6.233, 6.233, -4.298], [-6.233, 10.389, -4.298], [2.078, 6.233, -4.298], [2.078, 10.389, -4.298], [-2.078, 6.233, -4.298], [0.0, 10.389, -2.695], [-4.156, 6.233, -2.695], [-4.156, 10.389, -2.695], [-4.156, 14.545, -2.695], [0.0, 2.078, -2.695], [0.0, 6.233, -2.695], [0.0, 12.467, -1.348], [-4.156, 8.311, -1.348], [-4.156, 12.467, -1.348], [0.0, 0.0, -1.348], [0.0, 4.156, -1.348], [0.0, 8.311, -1.348], [-2.078, 12.467, 0.0], [-6.233, 8.311, 0.0], [-6.233, 12.467, 0.0], [2.078, 8.311, 0.0], [-2.078, 4.156, 0.0], [-2.078, 8.311, 0.0], [-2.078, 10.389, 1.603], [-6.233, 6.233, 1.603], [-6.233, 10.389, 1.603], [2.078, 6.233, 1.603], [2.078, 10.389, 1.603], [-2.078, 6.233, 1.603], [0.0, 10.389, 3.206], [-4.156, 6.233, 3.206], [-4.156, 10.389, 3.206], [-4.156, 14.545, 3.206], [0.0, 2.078, 3.206], [0.0, 6.233, 3.206], [0.0, 12.467, 4.554], [-4.156, 8.311, 4.554], [-4.156, 12.467, 4.554], [0.0, 0.0, 4.554], [0.0, 4.156, 4.554], [0.0, 8.311, 4.554], [-2.072, 12.467, 5.894], [-6.212, 8.323, 5.87], [-6.234, 12.479, 5.91], [2.078, 8.315, 5.923], [-2.087, 4.204, 5.943], [-2.084, 8.245, 5.899], [-2.058, 14.554, 7.468], [1.923, 6.231, 7.558], [-1.942, 2.111, 7.531], [-2.021, 10.364, 7.436], [-5.976, 10.392, 7.486], [-2.178, 6.258, 7.667], [0.075, 10.037, 8.982], [-4.193, 14.518, 8.983], [0.249, 1.944, 9.005], [-0.152, 5.896, 9.345], [-4.324, 6.47, 9.337], [-3.977, 12.235, 9.781], [0.031, 12.333, 9.745], [-3.976, 9.858, 9.17], [0.598, 8.097, 10.42], [-4.229, 16.522, 10.306], [-1.937, 12.225, 11.135], [-5.29, 10.592, 11.206], [-3.081, 5.501, 11.377], [0.561, 2.128, 11.455], [-1.025, 6.798, 11.727], [0.975, 10.954, 11.839], [-4.457, 13.734, 11.8], [2.341, 8.872, 11.833], [-2.18, 8.991, 12.155], [-5.331, 7.458, 11.896], [0.202, 4.483, 11.619], [-3.52, 16.072, 12.673], [1.608, 6.282, 12.543], [-1.224, 11.048, 13.172], [-1.826, 4.376, 13.192], [-4.434, 9.465, 13.207], [-2.209, 13.726, 13.066], [-3.29, 6.931, 13.401], [-5.982, 11.994, 13.097], [0.132, 8.664, 13.533], [-0.735, 1.954, 13.828], [-6.684, 9.841, 14.459], [-3.518, 11.647, 14.154], [-0.51, 6.332, 14.362], [-4.282, 4.822, 14.454], [2.441, 8.003, 14.424], [-4.682, 14.048, 14.488], [-5.509, 7.476, 14.971], [0.293, 4.053, 15.182], [0.976, 10.894, 15.008], [-2.154, 9.059, 15.116], [-1.62, 11.636, 15.991], [-3.818, 16.44, 15.929], [-2.213, 4.883, 16.076], [-4.545, 10.06, 16.012], [1.394, 6.337, 16.206], [0.148, 8.869, 16.106], [-2.756, 13.986, 15.997], [-1.043, 2.197, 16.339], [-3.323, 7.151, 16.103], [-5.676, 12.367, 16.034], [-1.135, 7.143, 17.262], [-3.766, 12.405, 17.622], [2.194, 8.529, 17.467], [-4.804, 5.537, 17.352], [-7.035, 10.582, 17.263], [-2.398, 9.672, 17.684], [-4.98, 14.557, 18.103], [0.706, 11.496, 17.674], [-5.736, 8.005, 17.538], [0.175, 4.605, 17.781], [-0.036, 9.277, 18.81], [-2.677, 14.141, 19.667], [-1.259, 2.376, 19.025], [-3.536, 7.481, 18.851], [-5.959, 12.454, 19.258], [-1.459, 11.68, 19.025], [-3.72, 16.609, 18.723], [-2.001, 5.065, 18.884], [-4.752, 9.983, 18.853], [1.018, 6.613, 19.235]]}}], "notes_on_the_results": {"notes": ["in 1 of its 2 cells the two crystals have mixed, so the interface isn't abrupt: the barrier there is that of the mixed layer found, and not of the contact's own crystal and face, and the interface energy includes the heat of that reaction, as far as this thin cell and short search let it go", "the search could add or remove atoms at the chemical potentials given, as if from a reservoir, and the interface energy includes what that gained; had the two crystals been their only source, with pure elements left over or the alloy's proportions shifted, the same cells would give 0.98 J/m², or less if those elements reacted in turn", "along (001) this ordered alloy is a stack of pure planes, and the search tried only three of each face's four endings, so which parent compound's layer meets the contact, and a surplus of up to a plane, may come from that limit or from only a slight preference"]}, "run_times": ["structure search with the learned potential PET-MAD, 2 runs (128 to 180 atoms): 591 to 1,219 s each on 16 vCPUs (AMD EPYC).", "r²SCAN relaxation in our DFT code, 2 runs (128 to 180 atoms): 122 to 496 s each on 16 vCPUs (AMD EPYC).", "r²SCAN single point in our DFT code (128 atoms): 729 s on 16 vCPUs (AMD EPYC).", "r²SCAN single point in our DFT code (180 atoms): 189 s on 60 vCPUs (Intel Xeon)."]}